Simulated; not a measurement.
{"formula": "ScVPt2Sn2", "space_group": "Pmn2_1", "property": "surface energy and band edges", "of": {"face": "(0 1 0)", "termination": "ScSn, with Pt at 0.11 Å beneath it as cut"}, "method": {"name": "r²SCAN on a slab, with HSE06 for the band edges that are marked so", "program": "dft", "known_error": "Magnets with a gap are untested, and on ten faces of other crystals ionisation energies were on average 0.8 eV too low in r²SCAN and 0.4 eV off in HSE06, and up to 1.7 and 1.1 too low."}, "notes": ["The slab was started in the crystal's magnetic order, and no other was tried at the face.", "The band edges are the crystal's own, and leave out the face's states in the gap.", "The moments are sizes, for each element's outermost atoms, however deep those lie. Each is within a sphere whose radius is about 0.4 of its atom's shortest bond, so a change in that bond at the face changes the value by that alone.", "The cut breaks 14.5 Sc–Sn (3.12 Å), 7.2 Pt–Sn (2.80 Å) and 7.2 Sc–Pt (2.76 Å) bonds per nm², for the two new faces together.", "The slab's atoms weren't shaken in DFT, so any distortion that orders the orbitals at the face may have been missed. In our tests with a U on six faces whose ions have a choice of orbitals, shaking lowered two surface energies, by 12 and 23%.", "The slab is bare and stoichiometric. A learned potential (PET-OMat) chose its cut and starting positions, from which r²SCAN relaxed it, with its middle held. A reconstruction may have been missed.", "The values leave out spin–orbit coupling.", "The remaining notes are on the crystal's structure and ground state.", "In an intermetallic compound, boride, carbide or silicide of a transition metal, the gap in r²SCAN can be too wide as well as too narrow.", "r²SCAN can choose the wrong magnetic order, or give one to a crystal that really has none."], "caution": "The crystal's structure or ground state is in some doubt; see the notes after the results.", "values": {"surface_energy_J_per_m2": 1.51, "ionisation_energy_eV": 4.23, "electron_affinity_eV": 3.86, "ionisation_energy_hse06_eV": 4.03, "electron_affinity_hse06_eV": 3.85, "gap_at_face_eV": 0.25, "empty_surface_states_below_conduction_bottom_eV": 0.12, "tensile_surface_stress_averaged_over_directions_N_per_m": 1.1, "outer_atoms_move_out_from_slab_middle_A": {"Sn": 0.08, "Sc": -0.01}, "moment_within_spheres_of_topmost_atoms_μB": {"V": 1.78}, "their_moment_within_spheres_in_the_crystal_μB": {"V": 1.45}}, "structure": {"cell": {"a": 4.424, "b": 8.802, "c": 6.247}, "sites": [["Sc", "2a", 0, 0.1239, 0], ["V", "2a", 0, 0.625, 0.0097], ["Pt", "2a", 0, 0.3842, 0.2646], ["Pt", "2a", 0, 0.8624, 0.2436], ["Sn", "2a", 0, 0.1262, 0.4949], ["Sn", "2a", 0, 0.624, 0.5198]], "relaxed_in": "r²SCAN", "starting_structure": "a calculated one from the Open Quantum Materials Database", "slab": {"atoms": 72, "thickness_A": 26.4, "surface_cell": {"a": 7.66, "b": 7.65, "gamma": 109.4}}}, "ground_state": {"method": "r²SCAN", "program": "dft", "energy_above_hull_meV_per_atom": 0, "magnetic_order": "antiferromagnetic"}, "notes_on_the_results": {"notes": ["Another cut of this face gives 1.45 J/m².", "The remaining notes are on the crystal's structure and ground state.", "In its magnetic order, a distortion shifts atoms by up to 0.01 Å, which is averaged out in the structure that is given.", "The ground state's band edges weren't searched for again with spin–orbit coupling, so its gap with that may be too wide."]}, "run_times": {"this_property": ["The learned potential PET-OMat, first guess at the structure, which DFT may not use (24 atoms): 8 s on 4 vCPUs (AMD EPYC).", "The learned potential PET-OMat, screening and relaxations of candidate slabs, 5 runs: from 95 s (at most 96 atoms, 1 face) to 3.7 min (at most 96 atoms, 12 faces) on 16 vCPUs, summing to 11 min.", "r²SCAN relaxation in a fixed cell, 10 runs (spin-polarised, cell with vacuum): from 79 s (48 atoms, 9 k-points, 5 steps) to 24 min (96 atoms, 6 k-points, 5 steps) on 16 vCPUs, summing to 68 min.", "r²SCAN relaxation in a fixed cell, 7 runs (spin-polarised, cell with vacuum): from 9.2 min (72 atoms, 20 k-points, 4 steps) to 30 min (144 atoms, 15 k-points, 6 steps) on 32 vCPUs (Intel Xeon), summing to 1.8 h.", "r²SCAN single point, 25 runs (spin-polarised): from 40 s (48 atoms, 9 k-points, cell with vacuum) to 22 min (72 atoms, 35 k-points, cell with vacuum) on 16 vCPUs (Intel Xeon), summing to 2.9 h.", "r²SCAN single point, 8 runs (spin-polarised, cell with vacuum): from 12 min (144 atoms, 8 k-points) to 27 min (144 atoms, 28 k-points) on 32 vCPUs (Intel Xeon), summing to 2.6 h.", "HSE06 single point with band energies (24 atoms, 20 k-points, bands at 3 k-points, spin-polarised): 2.9 min on 32 vCPUs (Intel Xeon).", "HSE06 single point (24 atoms, 20 k-points, spin-polarised): 39 min on 16 vCPUs (AMD EPYC).", "r²SCAN single point with band energies, 3 runs (spin-polarised): from 38 s (24 atoms, 20 k-points, bands at 1 k-point) to 10 min (72 atoms, 16 k-points, bands at 20 k-points, cell with vacuum) on 16 vCPUs (Intel Xeon), summing to 12 min.", "r²SCAN single point with band energies (96 atoms, 35 k-points, bands at 17 k-points, spin-polarised, cell with vacuum): 18 min on 32 vCPUs (Intel Xeon).", "HSE06 single point, 5 runs (spin-polarised, cell with vacuum): from 10 min (48 atoms, 9 k-points) to 28 min (72 atoms, 6 k-points) on 32 vCPUs (Intel Xeon), summing to 1.7 h.", "Together these used 287 vCPU-hours.", "These runs were for 6 cuts of its faces together."]}}